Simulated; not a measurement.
{"formula": "NiO", "space_group": "Fm-3m", "property": "the thermal expansion, the Grüneisen parameter, and the volume and bulk modulus when warm", "method": {"name": "quasi-harmonic phonons, starting from the crystal as relaxed in r²SCAN+U (U = 2.4 eV on Ni)", "program": "The DFT code; the learned potential PET-OMat", "settings": {"functional": "PBEsol", "axes": false}, "run_in": "PBEsol", "by_quantity": ["bulk modulus: PBEsol, Reuss's bound at 300 K, on the crystal relaxed again in that", "Grüneisen parameter, linear thermal expansion: PBEsol, quasi-harmonic to first order, at 300 K, on the crystal relaxed again in that", "heat capacity: PBEsol, quasi-harmonic to first order, at constant pressure, with the electrons' part, if any, at 300 K, on the crystal relaxed again in that", "mean linear thermal expansion: PBEsol, quasi-harmonic to first order, on the crystal relaxed again in that"], "in_general": "Phonons at a few wavevectors are calculated with the crystal pulled and pushed, after relaxing it in the chosen functional. Grüneisen's relation gives the expansion, at the volume of 0 K. Further anharmonicity and magnetic disorder are left out. For 50 simple crystals at 300 K, PBEsol and r²SCAN were typically 5–10% off measurement, and one time in ten a quarter off (Adachi, 2009; Corruccini and Gniewek, 1961; others). The DFT code gives the forces and stresses. Our own scripts take the compliance and the phonons by finite differences, and sum over the modes. Learned potentials, on structures that they relaxed, usually guide the choice of wavevectors and swelling.", "caveats": ["Learned potentials only chose its wavevectors and screened its stability.", "Here the full approximation takes each frequency as a straight line in the strain. In our test on seven cubic crystals, a fifth to a third of its rise over the first-order value came from that simplification.", "This first-order formula was chosen here over the full quasi-harmonic one because it matched measured expansions better, and this crystal may have been among those compared."]}, "values": {"mean_linear_thermal_expansion_at_300_K_by_PBEsol_in_10⁻⁶/K": 11.2, "mean_linear_thermal_expansion_from_300_to_1000_K_by_PBEsol_in_10⁻⁶/K": 12.7, "mean_Grüneisen_parameter_at_300_K_by_PBEsol": 1.8, "thermal_pressure_coefficient_at_300_K_by_PBEsol_in_MPa/K": 7.24, "Reuss_bulk_modulus_at_300_K_by_PBEsol_in_GPa": "211.2 (and 223.0 at 0 K without vibrations)", "heat_capacity_at_constant_pressure_at_300_K_by_PBEsol_in_J/(K·mol_of_atoms)": 21.7, "volume_at_300_K_with_vibrations_by_PBEsol_in_Å³_per_atom": "8.86 (and 8.74 without them)", "mean_linear_thermal_expansion_at_300_K_in_the_full_quasi-harmonic_approximation_by_PBEsol_in_10⁻⁶/K": 11.9, "share_of_the_positive_part_of_the_expansion_at_300_K_that_modes_with_a_negative_Grüneisen_parameter_cancel_by_PBEsol_in_%": 0}, "structure": {"cell": {"a": 4.183}, "sites": [["Ni", "4a", 0, 0, 0], ["O", "4b", 0.5, 0.5, 0.5]], "relaxed_in": "r²SCAN+U (U = 2.4 eV on Ni)", "starting_structure": "a measured one from the Crystallography Open Database"}, "notes_on_the_results": {"notes": ["Thermal expansion, quasi-harmonic to first order, in the DFT code with PBEsol, after relaxing the crystal again in that method, to 8.74 Å³ per atom. Its largest moment there is 1.29 μB, where r²SCAN+U gave 1.66. The phonons are frozen waves at 3 special wavevectors, in supercells of up to 16 atoms, with the crystal pulled and pushed by up to 0.8%. The wavevectors were chosen by the learned potential PET-OMat, which gives 11.5 × 10⁻⁶/K for the mean coefficient, on a structure that the potential relaxed and DFT didn't. In our tests such a set typically missed a denser one's mean coefficient by 1%, and one time in ten by 4%.", "At 300 K the mean linear coefficient is 11.2 × 10⁻⁶/K. The mean coefficient is 4.1 at 100 K, 9.2 at 200 K, 12.1 at 400 K, 12.5 at 500 K, 12.9 at 700 K, 13.1 at 1000 K and 13.2 at 1300 K, and averages 12.7 from 300 to 1000 K. The modes and the stiffness are kept as at 0 K, so a real crystal's coefficient usually rises further when hot.", "At 300 K the coefficient is the mean Grüneisen parameter, 1.80, times the heat capacity, 4.02 J/(K cm³), over three times the bulk modulus, 215.9 GPa by Reuss's bound, all at the volume that zero-point motion gives at 0 K. The first two multiply to the thermal pressure coefficient, by which the pressure rises at fixed volume: 7.24 MPa/K. The full quasi-harmonic approximation, which lets the crystal soften as it swells, gives 11.9 × 10⁻⁶/K, and in insulators tends to overshoot. Here the full approximation takes each frequency as a straight line in the strain. In our test on seven cubic crystals, a fifth to a third of its rise over the first-order value came from that simplification.", "The lower half of the modes, at 192 cm⁻¹ on average and with 87% of their kinetic energy on Ni, have a Grüneisen parameter of 1.16, and add 3.9 × 10⁻⁶/K to the mean coefficient. For the upper half (362 cm⁻¹, 87% on O) those are 2.56 and 7.3. In our test, a finer set of wavevectors typically moved such a parameter by under 0.1, but by up to 0.4, and a frequency by up to 6%. No mode at these wavevectors has a negative Grüneisen parameter.", "Zero-point motion changes the static crystal's volume by +0.85%, and warming to 300 K by a further +0.56%, which makes 8.86 Å³ per atom. That takes the bulk modulus from the static crystal's 223.0 GPa to 211.2. The heat capacity at 300 K is 21.3 J/(K·mol of atoms) at constant volume, and 21.7 at constant pressure.", "The calculated modes' frequencies follow, in cm⁻¹ at the volume of 0 K, with each one's Grüneisen parameter under an even pressure in brackets. At q = (1/4, 1/4, 1/4), which stands for 25.0% of the zone: 124 (2.11), 125 (2.15), 204 (1.34), 292 (3.24), 319 (2.89), 426 (1.68). At q = (3/4, 1/4, 1/4), which stands for 50.0% of the zone: 169 (0.87), 205 (1.18), 248 (0.67), 322 (2.98), 349 (2.73), 428 (1.88). At q = (3/4, 1/4, 1/4), which stands for 25.0% of the zone: 169 (0.90), 204 (1.25), 233 (0.63), 340 (2.78), 345 (2.73), 424 (1.84). Here q is in the reciprocal axes of the conventional cell.", "In DFT the crystal is stable at the wavevectors that were calculated, near the volume that zero-point motion gives it, and hasn't been tested elsewhere. It is stable throughout the zone in the learned potential PET-OMat, on a structure that the potential relaxed and DFT didn't. Left out are defects, melting and other changes of phase, and any anharmonicity beyond the modes' shift with strain. The spins keep their order at 0 K, so what its loss does to the volume, which makes Invar and other magnets shrink, is left out too."], "on_the_method": {"caveats": ["The wavevectors were chosen by the learned potential PET-OMat, which gives 11.5 × 10⁻⁶/K for the mean coefficient, on a structure that the potential relaxed and DFT didn't. In our tests such a set typically missed a denser one's mean coefficient by 1%, and one time in ten by 4%.", "For the upper half (362 cm⁻¹, 87% on O) those are 2.56 and 7.3. In our test, a finer set of wavevectors typically moved such a parameter by under 0.1, but by up to 0.4, and a frequency by up to 6%."]}}, "run_times": {"this_calculation": ["PBEsol single point, 11 runs (4 atoms, spin-polarised): from 2 s (256 k-points) to 6 s (1,372 k-points) on 4 vCPUs (Intel Xeon), summing to 48 s.", "PBEsol single point, 14 runs (16 atoms, spin-polarised): from 40 s (384 k-points) to 4.0 min (392 k-points) on 16 vCPUs (Intel Xeon), summing to 20 min.", "PBEsol relaxation (4 atoms, 500 k-points, spin-polarised, 8 steps): 11 s on 4 vCPUs (Intel Xeon).", "The learned potential PET-OMat, relaxation, and quasi-harmonic phonons in supercells (2-atom unit cell): 22 s on 4 vCPUs (AMD EPYC).", "Together these used 5.6 vCPU-hours."]}}